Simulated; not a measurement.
{"compound": "W(C6H9N2O)2O2", "formula": "C12H18N4O4W", "g_per_mol": 466.1, "ligands_with_charges_guessed_from_their_bond_lengths": {"C6H9N2O": "CC(C)([O-])n1cccn1, bound by 1 N and 1 O in the start", "O": "[O-2], bound by 1 O in the start"}, "crystal": "This packing is hypothetical. The start is the measured structure of Mo(C6H9N2O)2O2 (at 294 K, Ehlert et al., 1998, doi:10.1107/S0108270197015898; COD 2007167), with its Mo replaced by W. A real crystal of the compound, if there is one, may pack or join in another way, which would probably make it less volatile. As it's used here, it's in Cc and is made of molecules, with 2 C12H18N4O4W in a primitive cell.", "method": "Plane-wave PAW DFT in VASP 6.6.1, at 520 eV, without spin–orbit coupling. rev-vdW-DF2 relaxed the crystal, with its cell and in its starting symmetry unless a mode at Γ proved clearly unstable, and the free molecule. r²SCAN-D4, r²SCAN+rVV10 and, in all but the dearest crystals, PBE0-D4 are single points on those structures. The compound is taken to stay this crystal and to evaporate whole: melting, other crystal forms, the loss of a ligand and decomposition weren't calculated, so a value doesn't show that it can be sublimed. Each molecule is in a cube that keeps it over 9 Å from its images, with a dipole correction. The crystal's k-mesh is 2×2×1 for its energies, in a primitive cell of 7.5×8.1×14.2 Å. PBE0's exact exchange is cut off at 7 Å in both phases. No larger or smaller molecule was tried in the vapour. Its vibrations weren't calculated, so it has no vapour pressure, and the crystal's stability is untested.", "known_errors": ["In a check against measurements, rev-vdW-DF2 met our marks for enthalpies and temperatures, but missed our mark for changes between like compounds. They're mostly halides, carbonyls, cyclopentadienyls and β-diketonates, with no amide or alkoxide. Some vibrations, single points and gases' shapes were redone after its first scores.", "On 69 measured crystals the enthalpy's mean error was 13% in rev-vdW-DF2, 13% in r²SCAN-D4, 19% in r²SCAN+rVV10 and 11% in PBE0-D4, with biases of +8%, +3%, +17% and +3%. Part of that is the measurements', as two of one compound differ by 13% on average, in the 39 that have several. In rev-vdW-DF2 the change between 92 like pairs was off by 14 kJ/mol (81% of its mean size), with the right sign in 40 of the 53 changes of 10 kJ/mol or more.", "On 29, the kelvins at which a measured pressure is reached were off by 8%, 12%, 8% and 12%, in that order of methods, and the pressures by a mean 1.0, 1.6, 1.0 and 1.7 powers of ten. For the 16 metal-organics, hypothetical packings included, log10 of the calculated pressure over the measured one averaged +1.2, +1.9, +0.1 and +2.4, and 9 M(acac)3's entropies of sublimation were 12 to 20% too high, which r²SCAN+rVV10's high enthalpies offset.", "Hypothetical packings were off by 24% in 25 enthalpies and 15% in 6 temperatures, in rev-vdW-DF2. The worst temperature, ZrBr4's, was off by -44%.", "A second DFT program, our DFT code, repeated 44 early crystals' static energies on the same structures. It differed by a mean 1.5% in r²SCAN+rVV10, but was always lower in rev-vdW-DF2: by 4 to 7% for compounds with carbon, and by up to 18% for halides.", "In small crystals, 680 eV (six tested) or finer grids (five) moved the static energies by 0.6% at most. Another 3 Å on the least vacuum and the mesh's least repeat (eleven) moved them by up to 0.3%, or 2% in SbI3. A larger cell for the vibrations moved six crystals' entropies by up to 1.6%, and their lowest optical modes by up to 7%, but in 39 whose first cell had forces of over 0.04 eV/Å it moved the entropy by up to 6%, and in 17 of those a low mode by 10 to 58%. ", "For a random 30 early molecules of over 35 atoms, a longer search of the gas's shapes, from another seed, gained at most 0.6 kJ/mol (0.3% of the static energy). "], "spin": {"net_unpaired_electrons": "0", "about": "No other spin of the crystal's own molecule was calculated."}, "sublimation": [{"change": "W(C6H9N2O)2O2, crystal → W(C6H9N2O)2O2, gas", "static_energy_kJ_per_mol": {"rev-vdW-DF2": 164.2, "r²SCAN-D4": 158.3, "r²SCAN+rVV10": 173.5, "PBE0-D4": 158.7, "range": "15.2 kJ/mol, 9% of their mean size"}, "enthalpy_at_298_K_kJ_per_mol_guessed_as_2RT_less": {"rev-vdW-DF2": 159.3, "r²SCAN-D4": 153.4, "r²SCAN+rVV10": 168.5, "PBE0-D4": 153.8, "range": "15.1 kJ/mol, 10% of their mean size"}}], "parts_of_the_first_static_energy_kJ_per_mol": {"parting_the_rigid_molecules_in_rev-vdW-DF2": 177.2, "their_relaxing_in_the_gas_in_rev-vdW-DF2": -13.0, "the_D4_term_of_r²SCAN-D4": 72.5, "the_D4_term_of_PBE0-D4": 120.7}, "in_rev-vdW-DF2": {"mean_bonds_Å": {"relaxed_crystal": {"W–O": 1.86, "W–N": 2.314}, "gas": {"W–O": 1.86, "W–N": 2.348}}, "crystal": {"density_g_per_cm3": 2.061, "short_contacts_between_molecules_Å": {"O···H": 2.15, "C···H": 2.66, "O···C": 3.05, "W···C": 4.11}, "space_group": "Cc", "hall_symbol": "C -2yc", "cell_Å_and_degrees": [14.258, 7.506, 14.233, 90.0, 99.554, 90.0], "fractional_sites": "W 0.9702 0.1982 0.7478; O 0.9558 0.9723 0.7734; O 0.5697 0.7721 0.8284; O 0.5199 0.6474 0.6296; O 0.8776 0.3118 0.8162; N 0.5009 0.9409 0.5808; N 0.7555 0.2743 0.6894; N 0.9709 0.4641 0.6654; N 0.8258 0.2091 0.6465; C 0.9321 0.7045 0.5728; C 0.6973 0.2689 0.5358; C 0.9788 0.5828 0.5229; C 0.6766 0.3111 0.6255; C 0.9286 0.6243 0.6612; C 0.7914 0.2067 0.5527; C 0.5389 0.7143 0.4683; C 0.6612 0.8084 0.6098; C 0.7293 0.4529 0.8278; C 0.7485 0.1170 0.8397; C 0.5559 0.7751 0.5717; C 0.7780 0.2895 0.7953; H 0.9063 0.8358 0.5491; H 0.6505 0.2782 0.4672; H 0.9980 0.5898 0.4522; H 0.6126 0.3653 0.6470; H 0.8993 0.6750 0.7218; H 0.8362 0.1614 0.5027; H 0.5756 0.5868 0.4632; H 0.5670 0.8116 0.4222; H 0.9629 0.1949 0.4412; H 0.6890 0.9153 0.5693; H 0.6704 0.8467 0.6855; H 0.7015 0.6854 0.6028; H 0.6513 0.4402 0.8128; H 0.7515 0.4667 0.9053; H 0.7503 0.5737 0.7927; H 0.7902 0.0044 0.8189; H 0.7623 0.1308 0.9177; H 0.6723 0.0892 0.8166"}, "gas": {"W(C6H9N2O)2O2": {"search": "The learned potential OrbMol-v2 relaxed 16 shaken starts, with any groups turned, and no other isomer tried. DFT relaxed the shape that it has in the crystal's start, and the potential's lowest. They ended within 0.3 kJ/mol.", "ligand_atoms_at_bonding_distance": "W has 2 N and 4 O", "dipole_D": 8.4, "structure_Å": "W -0.608 0.125 -0.724; O -1.649 -1.086 -1.425; O -0.889 1.606 -1.599; O -1.643 0.393 0.937; O 1.150 -0.292 -1.525; N 0.007 1.727 1.876; N 1.527 -2.041 -0.048; N 0.710 1.331 0.800; N 0.420 -1.563 0.545; C 2.062 2.467 2.192; C 1.324 -3.161 1.842; C 0.783 2.424 2.739; C 2.100 -3.016 0.696; C 1.963 1.768 0.978; C 0.284 -2.229 1.699; C -1.932 1.021 3.223; C -2.181 2.710 1.335; C 3.312 -1.304 -1.579; C 1.250 -2.519 -2.445; C -1.469 1.451 1.834; C 1.809 -1.521 -1.429; H 2.941 2.935 2.622; H 1.498 -3.845 2.666; H 0.386 2.831 3.662; H 3.001 -3.526 0.372; H 2.716 1.557 0.223; H -0.552 -2.001 2.354; H -2.994 0.748 3.163; H -1.823 1.832 3.957; H -1.358 0.147 3.561; H -1.995 3.560 2.009; H -1.829 2.960 0.324; H -3.262 2.513 1.297; H 3.867 -2.251 -1.522; H 3.498 -0.852 -2.563; H 3.678 -0.623 -0.798; H 0.164 -2.618 -2.309; H 1.448 -2.141 -3.458; H 1.726 -3.505 -2.331"}}}, "run_times": ["r²SCAN single point on a molecule, to choose its spin, in VASP (39 atoms): 117 s on 16 vCPUs (AMD EPYC).", "rev-vdW-DF2 relaxation of a crystal and its cell in VASP (78 atoms): 1,394 s on 16 vCPUs (AMD EPYC).", "single points on a crystal, up to r²SCAN+rVV10, in VASP (78 atoms): 561 s on 16 vCPUs (AMD EPYC).", "single points on a crystal, up to PBE0, in VASP (78 atoms): 3,429 s on 16 vCPUs (AMD EPYC).", "rev-vdW-DF2 single point on a molecule in its crystal's shape, in VASP (39 atoms): 120 s on 16 vCPUs (AMD EPYC).", "a search of a molecule's shapes, with the learned potential OrbMol-v2 (39 atoms): 56 s on 8 vCPUs (Intel Xeon).", "rev-vdW-DF2 relaxation of a molecule in VASP, 2 runs (39 atoms): 991 to 2,034 s each on 16 vCPUs (AMD EPYC, Intel Xeon).", "single points on a molecule, up to r²SCAN+rVV10, in VASP (39 atoms): 719 s on 16 vCPUs (Intel Xeon).", "single points on a molecule, up to PBE0, in VASP (39 atoms): 521 s on 16 vCPUs (Intel Xeon)."]}